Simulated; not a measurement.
{"formula": "Li3SrCuN2", "space_group": "I4_1md", "property": "refractive index and optical absorption", "method": {"name": "r²SCAN by independent particles, moved to HSE06's gap, without excitons, local fields, phonons or spin–orbit coupling", "program": "dft", "known_error": "In our tests on 54 crystals with direct gaps over 1.2 eV, it missed the refractive index measured below the gap by 3% on average, while Abbe numbers were about a quarter too high, and absorption near the edge was often only half the measured."}, "notes": ["The onsets share the error of HSE06's gap. In our tests on 80 compounds of Cu or Ag, HSE06 missed the measured gap by 0.35 eV on average, and was usually too narrow.", "Coordinates of k are in the reciprocal axes of the conventional cell."], "caution": "Some of these results are doubtful; see the notes after them.", "structure": {"cell": {"a": 3.716, "c": 27.363}, "sites": [["Li", "4a", 0, 0, 0], ["Li", "4a", 0, 0, 0.2058], ["Li", "4a", 0, 0, 0.5262], ["Sr", "4a", 0, 0, 0.101], ["Cu", "4a", 0, 0, 0.6746], ["N", "4a", 0, 0, 0.2839], ["N", "4a", 0, 0, 0.9214]], "relaxed_in": "r²SCAN", "starting_structure": "a calculated one, made by putting other elements into a structure from the Materials Project or the Crystallography Open Database and relaxing it with the learned potential PET-OMat"}, "values": {"refractive_index_at_long_wavelengths": 2.54, "electronic_permittivity": 6.46, "refractive_index_at_589_nm": 2.78, "refractive_index_at_589_nm_by_polarisation": {"across c": 2.85, "along c": 2.66}, "birefringence_at_long_wavelengths": 0.244, "birefringence_at_589_nm": 0.183, "abbe_number": null, "onset_of_direct_absorption_at_1_per_μm_eV": 1.53, "onset_above_band_gap_eV": 0.19, "onset_of_direct_absorption_at_10_per_μm_eV": 2.24, "direct_absorption_at_589_nm_per_μm": 5.9, "efficiency_of_an_ideal_solar_cell_0.5_μm_thick_by_direct_absorption_percent": 26.7}, "ground_state": {"method": "r²SCAN", "program": "dft", "energy_above_hull_meV_per_atom": 18, "magnetic_order": "none"}, "notes_on_the_results": {"notes": ["Every transition is moved up by 0.83 eV, which makes the least direct gap 1.53 eV, as in HSE06. The band gap in HSE06 is 1.34 eV, and without phonons nothing is absorbed between the two.", "The transition across r²SCAN's least direct gap, at a point near k = (0.5, 0.5, 0), is weak: its Kane energy 2|p|²/m is 0.48 eV, as a mean over polarisations (0.71 across c and 0.03 along c). Several states lie at each end, and the Kane energy is summed over those at one end. The first transition at that point whose mean Kane energy is 1 eV or more lies 0.06 eV higher.", "Some polarisation reaches 1 per μm at 1.53 eV, and at 2.20 eV all of them do, a spread of 0.68 eV. By axis, it is first reached at 1.53 eV across c and 2.20 eV along c.", "Up to 9 eV, the mean ε₂, smoothed by 0.1 eV, has peaks of 2.5 at 1.7 eV, 4.3 at 2.6 eV and 7.4 at 4.3 eV.", "Light of 589 nm lies above the direct gap, so the index there is the real part of a complex one, which we haven't tested and which can change fast with the wavelength. The mean index rises by 0.3171 from 656 to 486 nm, for an Abbe number of 5.6, which doesn't count, since the crystal absorbs at or near those wavelengths.", "Sunlight (AM1.5G) offers 35.1 mA/cm² above the band gap of 1.34 eV, of which a film 500 nm thick on a mirror, with no reflection at its front, absorbs 28.0 by direct transitions. With only the radiative loss of a perfect absorber with that gap, a film's efficiency would be 26.7%. That is as uncertain as the absorption near the edge.", "The shift exceeds the gap that it corrects, so the strength of the absorption near the edge is uncertain.", "The remaining notes are on the crystal's structure and ground state.", "At its size, the gap in r²SCAN is typically 20 to 40% too narrow, by our tests, and can be under half the real one."]}, "run_times": {"this_property": ["HSE06 single point with band energies (14 atoms, 81 k-points, bands at 4 k-points): 31 s on 16 vCPUs (Intel Xeon).", "r²SCAN single point with independent-particle optics (14 atoms, 200 k-points, 100 bands, k·p interpolation between the k-points): 28 s on 4 vCPUs (AMD EPYC).", "r²SCAN single point with independent-particle optics (14 atoms, 200 k-points, 1 k-point for the optics, 29 empty bands): 16 s on 4 vCPUs (AMD EPYC).", "Together these used 11 vCPU-minutes."]}}